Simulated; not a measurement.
{"formula": "Mg5AgSn4", "space_group": "P4/mmm", "property": "relaxed structure and formation energy", "method": {"name": "r²SCAN", "program": "dft", "known_error": "On alloys and other crystals with few anions or none in our tests, it missed measured formation enthalpies by 0.05 eV per atom and volumes by 1.5% on average. Its competing phases and elements may have used any of our builds. Put on one zero, their energies agreed within 0.13 meV per atom in nine of ten, but about one magnetic run in fifty ended in another state."}, "notes": ["A learned potential took the relaxation's first steps, and DFT finished it. No distortion of lower symmetry was looked for, except any that an order of spins or orbitals brings, so the crystal may be unstable against one.", "The values with spin–orbit coupling rest on a further run, with no atom moved. All the others leave it out.", "The hull is built from a list of measured and predicted phases of these elements, in the same method. Most of those were relaxed by a learned potential and then loosely by DFT, which in a few left the potential's cell as it was.", "In our tests the cohesive energies of 22 transition metals missed by 0.4 eV per atom on average, and a compound carries its elements' errors in proportion.", "The states at the Fermi level are averaged over about 0.1 eV.", "A label such as Mg1 counts that element's sites, in the structure's order.", "The formation energy is relative to hcp Mg, fcc Ag and grey Sn.", "Our list of phases has no other structure of this formula, so none was compared.", "r²SCAN puts grey tin, the reference for Sn, about 0.1 eV per atom too far below white tin, the metal (against the real difference in Mehl et al., arXiv:2010.07168). So a metal's formation energy can be about 0.1 eV too high for each Sn atom, as our fit to measured intermetallics also finds, with a wide scatter. That changes its energy above the hull only where elemental Sn is a competing phase."], "values": {"formation_energy_eV_per_atom": -0.09, "energy_above_hull_meV_per_atom": 112, "cohesive_energy_eV_per_atom": 2.54, "band_gap_eV": 0.0, "states_at_fermi_level_per_eV_per_atom": 0.37, "unenhanced_sommerfeld_coefficient_mJ_per_K2_per_mol_of_atoms": 0.88, "density_g_per_cm3": 5.21, "volume_Å3_per_atom": 22.43, "magnetic_order": "none", "formation_energy_with_spin_orbit_eV_per_atom": -0.09, "band_gap_with_spin_orbit_eV": 0.0, "states_at_fermi_level_with_spin_orbit_per_eV_per_atom": 0.37, "dimensions_of_bonding": 3, "is_polar": false, "nearest_neighbours_Å": {"Mg–Ag": 2.87, "Mg–Sn": 3.17}, "neighbours": {"Mg1": "8 Sn at 3.17 Å and 4 Mg at 3.29 Å", "Mg2": "8 Sn (4 at 3.17 and 4 at 3.18 Å) and 4 Mg at 3.29 Å", "Mg3": "4 Ag at 2.87 Å, 4 Sn at 3.21 Å and 5 Mg (4 at 3.29 and 1 at 3.36 Å)", "Ag": "8 Mg at 2.87 Å and 4 Ag at 3.29 Å [distorted cuboctahedron]", "Sn1": "8 Mg at 3.17 Å and 4 Sn at 3.29 Å [cuboctahedron]", "Sn2": "8 Mg (4 at 3.18 and 4 at 3.21 Å) and 4 Sn at 3.29 Å [cuboctahedron]"}, "shortest_distances_of_other_pairs_Å": {"Ag–Sn": 3.89}, "lowest_mixture_of_other_formulas": [{"formula": "Mg2Sn", "space_group": "Fm-3m", "share_of_atoms": 0.6, "formation_energy_eV_per_atom": -0.26, "structure_is_from": "the Materials Project"}, {"formula": "MgAgSn", "space_group": "F-43m", "share_of_atoms": 0.3, "formation_energy_eV_per_atom": -0.153, "structure_is_by_analogy": true}, {"formula": "Sn", "share_of_atoms": 0.1}], "energy_above_that_mixture_meV_per_atom": 112}, "structure": {"cell": {"a": 3.288, "c": 20.747}, "sites": [["Mg", "1a", 0, 0, 0], ["Mg", "2g", 0, 0, 0.208], ["Mg", "2g", 0, 0, 0.419], ["Ag", "1d", 0.5, 0.5, 0.5], ["Sn", "2h", 0.5, 0.5, 0.1039], ["Sn", "2h", 0.5, 0.5, 0.3124]], "relaxed_in": "r²SCAN", "before_relaxation": {"source": "a calculated one from the Alexandria database", "space_group": "P4/mmm", "cell": {"a": 3.37, "c": 20.191}, "sites": [["Mg", "1a", 0, 0, 0], ["Mg", "2g", 0, 0, 0.21], ["Mg", "2g", 0, 0, 0.4203], ["Ag", "1d", 0.5, 0.5, 0.5], ["Sn", "2h", 0.5, 0.5, 0.1053], ["Sn", "2h", 0.5, 0.5, 0.3169]]}}, "notes_on_the_results": {"notes": ["The relaxed crystal is itself among the listed phases, one from Alexandria.", "No moments survive from a start with parallel spins."]}, "run_times": {"relaxation_and_ground_state": ["The learned potential PET-MAD, first guess at the structure, which DFT may not use (10 atoms): 12 s on 4 vCPUs (AMD EPYC).", "r²SCAN single point, 4 runs (10 atoms): from 10 s (144 k-points, light settings) to 20 s (484 k-points) on 4 vCPUs (AMD EPYC), summing to 63 s.", "r²SCAN relaxation, 2 runs (10 atoms, 6 steps): 12 s (196 k-points) and 14 s (484 k-points) on 16 vCPUs (AMD EPYC).", "r²SCAN single point with band energies (10 atoms, 196 k-points, bands at 120 k-points): 9 s on 16 vCPUs (AMD EPYC).", "r²SCAN single point with density of states (10 atoms, 98 k-points, 784-point k-mesh for the density of states): 17 s on 4 vCPUs (AMD EPYC).", "r²SCAN+SOC single point with density of states (10 atoms, 98 k-points, 784-point k-mesh for the density of states): 21 s on 16 vCPUs (AMD EPYC).", "Together these used 21 vCPU-minutes."]}}